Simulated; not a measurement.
{"material": "amorphous Si₈₆Ti₁₄ oxide", "nominal_atomic_percent": {"O": 66.67, "Si": 28.67, "Ti": 4.67}, "how_its_cells_were_made": "The learned potential PET-MAD-S 1.6 cooled 6 melts of about 100 atoms (starting temperature 4100 to 4500 K) at 90 to 99 K/ps, with its pressure corrected to DFT's, to 45% of their starting temperature, and then to 300 K in a few ps. VASP, in r²SCAN+rVV10 without spin, then relaxed each glass's atoms and volume at 0 K. Springs kept the hot anions from pairing. So fast a quench leaves more disorder than a real glass has, and the composition may really crystallise or unmix.", "cells": 6, "density": {"method": "The volume that VASP's r²SCAN+rVV10 gave after the learned potential's quench.", "known_error": "It was 4% from the measured density (root mean square) in 45 oxide glasses and dense films.", "caution": "Some of these results are doubtful; see the notes after them.", "g_per_cm3": 2.37, "notes_on_the_results": {"caution": ["In cell 4, 8.3% of the volume lies over 2.2 Å from any atom, where another cell of this glass has 2%. Such holes can put the density, the conductivity and the dielectric constants far under a dense film's."]}}, "thermal_conductivity": {"method": "Calculated by the harmonic theory of Allen and Feldman, in r²SCAN+rVV10 without spin, by our plane-wave PAW DFT code. That relaxed each cell's atoms again at its volume, to 0.003 eV/Å, and found its force constants by perturbation theory, at 500 eV and Γ. They were interpolated to 4×4×4 wavevectors, with the long-ranged forces of the Born charges. A mode's diffusivity sums its couplings to the others by the heat flux, and we gave that sum's delta function a Gaussian's standard deviation of 1.4 to 1.5 meV, which is four spacings of the lower half of the modes. The modes have Bose–Einstein statistics, and the structure is frozen at every temperature. Anharmonicity, the long free paths of sound waves, any electrons' heat and a film's interfaces are left out.", "known_error": "It usually reads low, and it failed its check on films. For about 55 bulk oxide glasses at room temperature, it gave a median 0.8 of the measured value, and 0.65 to 1.1 for eight in ten. About a quarter of those were measured as diffusivities, which we multiplied by our own heat capacities. For 19 oxide and nitride films the median was 0.8 too, but that range was 0.5 to 1.6, and it predicted the changes between one laboratory's films no better than assuming none. In–Zn and In–Ga–Zn oxides read 0.45 to 0.75, and no oxide of Hf or Zr could be checked. Other temperatures are nearly unchecked, and the cold values can be much lower still, as Si₃N₄'s was at 100 K.", "numerical_tests": "In tests on three to fourteen oxide cells each, other k-points, a higher cutoff or HSE06 moved the value at 300 K by under 2%. Twice the atoms moved Al₂O₃'s by 2%, and SiO₂'s by −1 ± 8%. VASP's force constants, with our own sum, agreed within 3% in two cells.", "at_300_k_w_per_m_k": 0.906, "its_standard_error_over_the_cells": 0.03, "by_cell_at_300_k_w_per_m_k": {"1": 0.845, "2": 0.989, "3": 0.875, "4": 0.812, "5": 0.983, "6": 0.931}, "thermal_diffusivity_at_300_k_mm2_per_s": 0.53, "by_temperature_w_per_m_k": {"100 K": 0.469, "150 K": 0.64, "200 K": 0.757, "250 K": 0.842, "300 K": 0.906, "400 K": 0.995, "500 K": 1.05, "600 K": 1.09}}, "minimum_thermal_conductivity": {"method": "Cahill and Pohl's formula, for comparison, with the speeds of sound from Voigt's averages of VASP's r²SCAN+rVV10 elastic constants. For those a learned potential proposed how the ions follow a strain.", "known_error": "For about 75 oxides and nitrides, the value at 300 K was a median 1.0 times the measured one, and 0.7 to 1.6 for eight in ten. Such cells' Young's moduli average about a fifth under the measured ones, so the speeds are probably a tenth low.", "longitudinal_and_transverse_speeds_km_per_s": [5.56, 3.26], "at_300_k_w_per_m_k": 0.99, "at_high_temperature_w_per_m_k": 1.1}, "thermodynamics": {"method": "Our harmonic sums over the same r²SCAN+rVV10 modes of our DFT code, at constant volume.", "known_error": "They weren't checked against measurements. They leave out anharmonicity, expansion, the glass transition and the configurational entropy.", "heat_capacity_j_per_g_k": {"100 K": 0.262, "150 K": 0.408, "200 K": 0.53, "250 K": 0.633, "300 K": 0.72, "400 K": 0.852, "500 K": 0.941, "600 K": 1.0}, "vibrational_entropy_at_300_k_j_per_k_and_mole_of_atoms": 14.7, "zero_point_energy_mev_per_atom": 101.0}, "vibrations": {"method": "Our sums over the same harmonic r²SCAN+rVV10 modes and Allen–Feldman diffusivities of our DFT code, with the cells pooled. A participation ratio is 1 where all atoms share a mode's energy equally.", "known_error": "They weren't checked against measurements. In four cells of various glasses, VASP's wavenumbers agreed within about 5 cm⁻¹ (root mean square). So small a cell describes the lowest band poorly, and overstates a localised mode's participation ratio.", "columns": ["per cent of the modes", "their mean diffusivity in mm²/s", "per cent of the conductivity at 300 K", "their mean participation ratio at Γ", "per cent of the infrared intensity at Γ, by the Born charges of every cell"], "by_wavenumber_per_cm": {"0 to 100": [6.7, 0.954, 19.6, 0.48, 0.1], "100 to 200": [11.5, 0.822, 28.3, 0.52, 0.2], "200 to 300": [12.3, 0.608, 20.9, 0.47, 0.9], "300 to 400": [13.7, 0.409, 13.9, 0.47, 4.4], "400 to 500": [10.9, 0.297, 7.0, 0.44, 9.1], "500 to 600": [5.3, 0.295, 2.8, 0.39, 3.0], "600 to 700": [5.4, 0.299, 2.4, 0.32, 3.8], "700 to 800": [6.7, 0.258, 2.0, 0.29, 6.9], "800 to 900": [6.7, 0.154, 1.0, 0.21, 10.1], "900 to 1000": [4.9, 0.157, 0.5, 0.13, 21.7], "1000 to 1100": [7.6, 0.186, 0.7, 0.21, 28.6], "1100 to 1200": [6.4, 0.279, 0.7, 0.2, 9.3], "1200 to 1300": [1.9, 0.212, 0.1, 0.07, 1.8]}}, "dielectric_response": {"method": "Perturbation theory in r²SCAN+rVV10 by our DFT code, on a shifted 2×2×2 mesh, with the ions' part from the harmonic modes at Γ. One soft mode can dominate that part in a cell, so these are medians over every cell.", "known_error": "These weren't themselves checked against measurements. In 356 oxide cells both constants were a median 2% above those of a method in VASP, whose static constant erred by about 25% against measured oxides. That one was 1.6 to 1.8 times too high for five of nine films with much La or Zr, and only 0.4 to 0.6 of the four highest measured constants, those of Nb₂O₅, SrTa₂O₆, LaLuO₃ and a bismuth borate.", "electronic_dielectric_constant": 2.4, "static_dielectric_constant": 4.59, "mean_born_charges_e": {"O": -1.71, "Si": 3.35, "Ti": 3.69}}, "run_times": ["r²SCAN+rVV10 relaxation, perturbation theory with a field and Allen–Feldman sums in our DFT code, 6 runs (99 to 102 atoms): 432 to 974 s each on 16 vCPUs (AMD EPYC)."]}